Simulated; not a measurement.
{"formula": "ErAlGe", "space_group": "Cmcm", "property": "relaxed structure and formation energy", "method": {"name": "r²SCAN", "program": "our DFT code", "known_error": "On compounds of trivalent lanthanides with 4f in the core in our tests, it missed measured volumes by 1.5% and five formation enthalpies by 0.1 eV per atom on average. Its competing phases and elements may have used one too. Put on one zero, their energies agreed within 0.13 meV per atom in nine of ten, but about one magnetic run in fifty ended in another state."}, "notes": ["A learned potential took the relaxation's first steps, and DFT finished it. No distortion of lower symmetry was looked for, except any that an order of spins or orbitals brings, so the crystal may be unstable against one.", "The hull is built from a list of measured and predicted phases of these elements, in the same method. Most of those were relaxed by a learned potential and then loosely by DFT, which in a few left the potential's cell as it was.", "The states at the Fermi level are averaged over about 0.1 eV.", "The formation energy is relative to hcp Er (taken without spin, though weak 5d moments would lower it by about 20 meV per atom), fcc Al and diamond Ge.", "Er is calculated as trivalent, with its 4f electrons held in the core, so their moment and levels are left out. Its PAW file is pslibrary's, regenerated with an added f projector that was set by agreement with VASP.", "Holding 4f in the core leaves false steps in formation energy from one lanthanide to the next. The energy above the hull mostly cancels these steps. A frozen 4f shell overstates the lanthanides' contraction. In our r²SCAN tests against measured cells, insulators' volumes were typically 2% too large with Pr or Nd and 1 to 2% too small with Dy to Tm, against 0.5% too large with Y, La or Lu."], "values": {"formation_energy_eV_per_atom": -0.716, "energy_above_hull_meV_per_atom": 0, "band_gap_eV": 0.0, "states_at_fermi_level_per_eV_per_atom": 0.25, "unenhanced_sommerfeld_coefficient_mJ_per_K2_per_mol_of_atoms": 0.59, "density_g_per_cm3": 7.51, "volume_Å3_per_atom": 19.67, "magnetic_order_without_4f_moments": "none", "dimensions_of_bonding": 3, "is_polar": false, "nearest_neighbours_Å": {"Al–Ge": 2.7, "Er–Ge": 2.9}, "neighbours": {"Er": "5 Ge (2 at 2.90, 2 at 2.97 and 1 at 3.07 Å) and 4 Al at 3.14 Å", "Al": "4 Ge at 2.70 Å, 2 Al at 2.85 Å and 4 Er at 3.14 Å", "Ge": "4 Al at 2.70 Å and 5 Er (2 at 2.90, 2 at 2.97 and 1 at 3.07 Å)"}, "shortest_distances_of_other_pairs_Å": {"Ge–Ge": 3.61, "Er–Er": 3.7}, "lowest_mixture_of_other_formulas": [{"formula": "Er3Al2Ge4", "space_group": "C2/m", "share_of_atoms": 0.5, "formation_energy_eV_per_atom": -0.712, "structure_is_from": "Alexandria"}, {"formula": "Er2AlGe2", "space_group": "Immm", "share_of_atoms": 0.278, "formation_energy_eV_per_atom": -0.805, "structure_is_by_analogy": true}, {"formula": "ErAl3", "space_group": "R-3m", "share_of_atoms": 0.222, "formation_energy_eV_per_atom": -0.462, "structure_is_from": "the Materials Project"}], "energy_above_that_mixture_meV_per_atom": -33}, "structure": {"cell": {"a": 4.01, "b": 10.333, "c": 5.695}, "sites": [["Er", "4c", 0, 0.3104, 0.25], ["Al", "4a", 0, 0, 0], ["Ge", "4c", 0, 0.6071, 0.25]], "relaxed_in": "r²SCAN", "before_relaxation": {"source": "a calculated one from the Materials Project", "space_group": "Cmcm", "cell": {"a": 4.057, "b": 10.36, "c": 5.732}, "sites": [["Er", "4c", 0, 0.3102, 0.25], ["Al", "4a", 0, 0, 0], ["Ge", "4c", 0, 0.6069, 0.25]]}}, "notes_on_the_results": {"notes": ["Learned potentials relaxed some other structures of this formula and put them higher, and DFT didn't calculate them. The nearest is in space group I4_1md, and is estimated to lie about 70 meV per atom higher.", "The relaxed crystal is itself among the listed phases, one from the Materials Project, and the Materials Project or the COD lists a sample in its space group.", "No lower state came from starting with parallel spins.", "Its electrons could fill whole bands, but these overlap the next by at least 1.90 eV."]}, "run_times": {"relaxation_and_ground_state": ["The learned potential PET-OMat, first guess at the structure, which DFT may not use (6 atoms): 11 s on 4 vCPUs (AMD EPYC).", "Our DFT code, r²SCAN single point, 5 runs (6 atoms): from 6 s (80 k-points, spin-polarised) to 13 s (750 k-points) on 4 vCPUs, summing to 48 s.", "Our DFT code, r²SCAN relaxation (6 atoms, 320 k-points, 5 steps): 14 s on 4 vCPUs (Intel Xeon).", "Our DFT code, r²SCAN relaxation (6 atoms, 750 k-points, 4 steps): 13 s on 16 vCPUs (AMD EPYC).", "Our DFT code, r²SCAN single point with band energies (6 atoms, 384 k-points, bands at 330 k-points): 9 s on 16 vCPUs (AMD EPYC).", "Together these used 11 vCPU-minutes."]}}